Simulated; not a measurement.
{"formula": "Ca5Pd2Au", "space_group": "I4/mcm", "property": "surface energy and work function", "of": {"face": "(1 1 0)", "terminations": ["half a plane of Pd, with 2 Ca at 0.49 Å beneath it as cut", "half a plane of Pd, with Ca4Pd2 at 1.37 Å beneath it as cut"]}, "method": {"name": "r²SCAN on a slab", "program": "dft", "known_error": "In our r²SCAN tests, work functions were 0.2 eV too low on average and up to 0.7 (37 faces of 16 crystals), and five elements' mean surface energies within 21% of measurement; compounds' are untested."}, "notes": ["The surface stress is rough: in our test on one face of a metal, it went from 0.8 to 1.9 N/m with the mesh and the thickness.", "The cut leaves half of one plane on each side, and a face that ends in a whole plane can have very different values.", "The cut breaks 12.7 Ca–Pd (3.00 to 3.07 Å), 7.6 Ca–Ca (3.50 to 3.70 Å), 5.1 Ca–Au (3.26 Å) and 0.6 Pd–Pd (2.73 Å) bonds per nm², for the two new faces together.", "The slab's two sides differ, so its energy and stress are their means, and any pair of numbers is in the order of the terminations.", "The slab is bare and stoichiometric. A learned potential (PET-OMat) chose its cut and starting positions, from which r²SCAN relaxed it, with its middle held. A reconstruction may have been missed, and no other thickness was tried.", "The values leave out spin–orbit coupling."], "values": {"mean_surface_energy_J_per_m2": 0.81, "work_function_eV": [2.91, 3.09], "mean_tensile_surface_stress_averaged_over_directions_N_per_m": 0.3, "outer_atoms_move_out_from_slab_middle_A": [{"Pd": -0.21}, {"Pd": -0.11}]}, "structure": {"cell": {"a": 7.674, "c": 14.467}, "sites": [["Ca", "4c", 0, 0, 0], ["Ca", "16l", 0.1705, 0.6705, 0.1404], ["Pd", "8h", 0.3742, 0.8742, 0], ["Au", "4a", 0, 0, 0.25]], "relaxed_in": "r²SCAN", "starting_structure": "a calculated one from the Alexandria database", "slab": {"atoms": 64, "thickness_A": 10.9, "surface_cell": {"a": 9.04, "b": 17.81, "gamma": 102.9}}}, "ground_state": {"method": "r²SCAN", "program": "dft", "energy_above_hull_meV_per_atom": 0, "magnetic_order": "none"}, "notes_on_the_results": {"notes": ["Another cut of this face gives 0.82 J/m², as the mean of its two sides.", "Another cut of this face gives 0.81 J/m²."]}, "run_times": {"this_property": ["The learned potential PET-OMat, first guess at the structure, which DFT may not use (16 atoms): 7 s on 4 vCPUs (AMD EPYC).", "The learned potential PET-OMat, screening and relaxations of candidate slabs, 3 runs (at most 112 atoms): from 58 s (1 face) to 4.4 min (13 faces) on 16 vCPUs, summing to 6.6 min.", "r²SCAN relaxation in a fixed cell, 7 runs (cell with vacuum): from 21 s (32 atoms, 25 k-points, 5 steps) to 3.1 min (64 atoms, 12 k-points, 10 steps) on 16 vCPUs, summing to 9.4 min.", "r²SCAN single point, 12 runs: from 32 s (32 atoms, 64 k-points, cell with vacuum) to 2.2 min (32 atoms, 48 k-points, cell with vacuum) on 16 vCPUs, summing to 15 min.", "Together these used 8.2 vCPU-hours.", "These runs were for 7 cuts of its faces together."]}}